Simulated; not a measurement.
{"material": "amorphous Hf₇₆Si₂₄ oxide", "nominal_atomic_percent": {"Hf": 25.33, "O": 66.67, "Si": 8.0}, "how_its_cells_were_made": "The learned potential PET-MAD-S 1.6 cooled 6 melts of about 100 atoms (starting temperature 4300 to 4500 K) at 95 to 99 K/ps, with its pressure corrected to DFT's, to 45% of their starting temperature, and then to 300 K in a few ps. VASP, in r²SCAN+rVV10 without spin, then relaxed each glass's atoms and volume at 0 K. Springs kept the hot anions from pairing. So fast a quench leaves more disorder than a real glass has, and the composition may really crystallise or unmix.", "cell": "Number 2 of 6. One cell's values scatter about the glass's.", "atoms_in_the_cell": {"Hf": 25, "O": 66, "Si": 8}, "structure": {"method": "A learned potential's quench, last relaxed in r²SCAN+rVV10 by our DFT code.", "cubic_cell_side_angstrom": 10.793, "positions_angstrom": {"Hf": [[2.47, 7.45, 3.24], [4.44, 8.73, 0.18], [4.78, 1.07, 2.66], [6.39, 4.02, 4.28], [2.21, 7.58, 7.91], [3.31, 3.99, 2.02], [2.5, 1.03, 0.4], [5.73, 8.9, 3.2], [9.75, 9.34, 8.98], [0.05, 2.88, 2.83], [3.39, 10.28, 5.59], [0.8, 4.19, 10.67], [9.55, 6.26, 0.87], [4.54, 6.81, 6.0], [1.57, 4.82, 5.0], [4.22, 5.67, 9.78], [10.33, 0.29, 5.84], [7.27, 1.08, 6.76], [1.32, 8.09, 0.15], [9.52, 2.28, 8.48], [5.78, 2.63, 10.13], [8.09, 8.67, 6.11], [6.85, 4.28, 7.36], [1.05, 10.35, 3.07], [2.02, 1.96, 7.49]], "O": [[9.35, 2.3, 6.19], [2.76, 0.71, 2.55], [6.2, 7.74, 6.93], [7.98, 8.43, 8.45], [1.59, 2.81, 1.21], [10.02, 7.94, 10.54], [8.28, 10.7, 5.53], [4.8, 3.08, 3.23], [3.44, 8.68, 6.67], [9.2, 7.27, 5.32], [7.62, 5.82, 0.75], [7.33, 2.59, 8.46], [5.07, 5.15, 0.9], [2.46, 1.86, 9.44], [2.39, 9.3, 4.15], [2.68, 9.86, 0.14], [5.68, 7.3, 9.75], [8.66, 0.48, 8.16], [7.24, 2.66, 0.62], [10.23, 4.29, 1.48], [0.68, 6.71, 4.03], [4.44, 7.75, 4.15], [6.33, 5.63, 3.15], [5.94, 10.45, 7.06], [9.4, 7.23, 2.6], [5.52, 5.09, 5.89], [9.24, 10.52, 10.54], [6.78, 0.9, 2.56], [0.59, 0.39, 1.13], [3.26, 7.64, 1.42], [0.92, 6.15, 0.65], [5.25, 4.12, 8.91], [7.27, 5.9, 8.35], [7.17, 8.67, 4.36], [4.88, 10.62, 4.26], [8.01, 4.59, 5.54], [9.26, 1.53, 1.81], [9.97, 9.35, 6.92], [10.26, 2.18, 10.35], [1.0, 8.96, 8.96], [3.89, 6.27, 7.87], [5.44, 0.92, 9.34], [10.43, 9.28, 4.22], [0.64, 3.63, 8.54], [0.73, 6.35, 8.21], [1.68, 0.49, 5.79], [1.03, 8.61, 2.08], [4.3, 2.14, 0.81], [10.35, 3.96, 4.39], [2.3, 3.48, 6.28], [3.07, 5.51, 3.27], [5.03, 10.09, 1.56], [9.96, 5.15, 9.74], [7.88, 3.18, 3.21], [10.74, 4.96, 6.41], [9.07, 4.19, 7.67], [2.91, 7.34, 9.82], [0.23, 1.11, 7.69], [3.68, 0.66, 7.36], [2.84, 4.57, 10.72], [2.56, 6.45, 5.76], [1.87, 3.44, 3.49], [4.46, 9.4, 9.05], [5.91, 7.67, 1.57], [10.74, 1.1, 3.91], [6.34, 2.63, 5.93]], "Si": [[9.49, 3.97, 5.83], [6.71, 7.38, 8.48], [10.55, 5.04, 8.14], [10.1, 7.63, 4.01], [4.84, 10.7, 8.25], [7.72, 2.09, 2.06], [6.29, 6.05, 1.6], [9.97, 0.89, 0.5]]}}, "density": {"method": "The volume that VASP's r²SCAN+rVV10 gave after the learned potential's quench.", "known_error": "It was 4% from the measured density (root mean square) in 45 oxide glasses and dense films.", "g_per_cm3": 7.58}, "thermal_conductivity": {"method": "Calculated by the harmonic theory of Allen and Feldman, in r²SCAN+rVV10 without spin, by our plane-wave PAW DFT code. That relaxed the cell's atoms again at its volume, to 0.003 eV/Å, and found its force constants by perturbation theory, at 500 eV and Γ. They were interpolated to 4×4×4 wavevectors, with the long-ranged forces of the Born charges. A mode's diffusivity sums its couplings to the others by the heat flux, and we gave that sum's delta function a Gaussian's standard deviation of 1.2 meV, which is four spacings of the lower half of the modes. The modes have Bose–Einstein statistics, and the structure is frozen at every temperature. Anharmonicity, the long free paths of sound waves, any electrons' heat and a film's interfaces are left out.", "known_error": "It usually reads low, and it failed its check on films. For about 55 bulk oxide glasses at room temperature, it gave a median 0.8 of the measured value, and 0.65 to 1.1 for eight in ten. About a quarter of those were measured as diffusivities, which we multiplied by our own heat capacities. For 19 oxide and nitride films the median was 0.8 too, but that range was 0.5 to 1.6, and it predicted the changes between one laboratory's films no better than assuming none. In–Zn and In–Ga–Zn oxides read 0.45 to 0.75, and no oxide of Hf or Zr could be checked. Other temperatures are nearly unchecked, and the cold values can be much lower still, as Si₃N₄'s was at 100 K.", "at_300_k_w_per_m_k": 0.703, "along_x_y_and_z_at_300_k_w_per_m_k": [0.653, 0.706, 0.75], "by_temperature_w_per_m_k": {"100 K": 0.356, "150 K": 0.482, "200 K": 0.578, "250 K": 0.65, "300 K": 0.703, "400 K": 0.771, "500 K": 0.81, "600 K": 0.835}}, "dielectric_response": {"method": "Perturbation theory in r²SCAN+rVV10 by our DFT code, on a shifted 2×2×2 mesh, with the ions' part from the harmonic modes at Γ. One soft mode can dominate that part in a cell.", "known_error": "These weren't themselves checked against measurements. In 356 oxide cells both constants were a median 2% above those of a method in VASP, whose static constant erred by about 25% against measured oxides. That one was 1.6 to 1.8 times too high for five of nine films with much La or Zr, and only 0.4 to 0.6 of the four highest measured constants, those of Nb₂O₅, SrTa₂O₆, LaLuO₃ and a bismuth borate.", "electronic_dielectric_constant": 3.78, "static_dielectric_constant": 15.5, "mean_born_charges_e": {"Hf": 4.85, "O": -2.29, "Si": 3.71}}, "run_times": ["r²SCAN+rVV10 relaxation, perturbation theory with a field and Allen–Feldman sums in our DFT code (99 atoms): 593 s on 16 vCPUs (AMD EPYC)."]}